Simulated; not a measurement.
{"formula": "CaIrAsO6", "space_group": "P-31c", "property": "altermagnetism and spin splitting", "method": {"name": "r²SCAN", "program": "dft", "known_error": "Its classing of a given order agreed with a second analysis for all 137 antiferromagnets in our tests, so it is as sure as the calculated order and structure."}, "notes": ["These values belong to the calculated collinear order, which may well not be the real one, and another order would have others.", "The values leave out spin–orbit coupling.", "The remaining notes are on the crystal's structure and ground state.", "With spin–orbit coupling a gap in r²SCAN is usually too narrow, so it needn't be nearer the real one than the gap without.", "The magnetic orders were compared without spin–orbit coupling, which is strong on Ir, and can change which is lowest.", "r²SCAN can choose the wrong magnetic order, or give one to a crystal that really has none."], "caution": "The crystal's structure or ground state is in some doubt; see the notes after the results.", "values": {"is_altermagnet": false, "largest_spin_moment_within_a_sphere_μB": 0.82}, "structure": {"cell": {"a": 5.041, "c": 10.016}, "sites": [["Ca", "2b", 0, 0, 0], ["Ir", "2c", "1/3", "2/3", 0.25], ["As", "2d", "2/3", "1/3", 0.25], ["O", "12i", 0.017, 0.3803, 0.6464]], "relaxed_in": "r²SCAN", "starting_structure": "a calculated one from the Alexandria database"}, "ground_state": {"method": "r²SCAN", "program": "dft", "energy_above_hull_meV_per_atom": 50, "magnetic_order": "antiferromagnetic", "kind_of_order_is_decided_in_this_method": false}, "notes_on_the_results": {"notes": ["In the calculated order, spins are parallel out to 5.04 Å, and opposed in all of the Ir–Ir pairs at 5.79 Å and in all at 7.68 Å. The real crystal's pattern can be another.", "It isn't an altermagnet, since an inversion takes one spin's atoms to the other's, which makes the two spins' bands the same at every k-point. None of the orders that were searched is one.", "The remaining notes are on the crystal's structure and ground state.", "The magnetic order is undecided, since the lowest states are too close to rank with confidence.", "Without a U, the gap in r²SCAN of a compound with moments on an open d shell can be several times too narrow.", "By the formula's charges, its Ir has four 5d electrons, and in an octahedron spin–orbit coupling usually leaves such an ion with no moment (J = 0). So the real crystal may well have no moments on Ir, and no order of them. In our tests K₂OsBr₆ and Ba₂YIrO₆ kept their moments even with the coupling, though both are really non-magnetic (Warzanowski et al., doi:10.1103/PhysRevB.108.125120, 2023; and Hammerath et al., arXiv:1707.06027, 2017)."]}}